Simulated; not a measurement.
{"formula": "Yb2SnGe2", "space_group": "P4/mbm", "property": "relaxed structure and formation energy", "method": {"name": "r²SCAN", "program": "dft", "known_error": "On alloys and other crystals with few anions or none in our tests, it missed measured formation enthalpies by 0.05 eV per atom and volumes by 1.5% on average."}, "notes": ["A learned potential took the relaxation's first steps, and DFT finished it. No distortion of lower symmetry was looked for, except any that an order of spins or orbitals brings, so the crystal may be unstable against one.", "The hull is built from a list of measured and predicted phases of these elements, in the same method. Most of those were relaxed by a learned potential and then loosely by DFT, which in a few left the potential's cell as it was.", "The states at the Fermi level are averaged over about 0.1 eV.", "The formation energy is relative to fcc Yb, grey Sn and diamond Ge.", "Our list of phases has no other structure of this formula, so none was compared.", "r²SCAN binds trivalent Yb too weakly, by about 0.6 eV for each Yb atom beyond its usual error, and divalent YbCl₂ by 0.4, in our tests against measurement. It also puts Yb's filled 4f levels too high, which narrows the gap of a compound of divalent Yb or closes it. r²SCAN puts grey tin, the reference for Sn, about 0.1 eV per atom too far below white tin, the metal (against the real difference in Mehl et al., arXiv:2010.07168). So a metal's formation energy can be about 0.1 eV too high for each Sn atom, as our fit to measured intermetallics also finds, with a wide scatter. That changes its energy above the hull only where elemental Sn is a competing phase."], "structure": {"cell": {"a": 7.359, "c": 4.28}, "sites": [["Yb", "4g", 0.1772, 0.6772, 0], ["Sn", "2b", 0, 0, 0.5], ["Ge", "4h", 0.3801, 0.8801, 0.5]], "relaxed_in": "r²SCAN", "before_relaxation": {"source": "a calculated one from the Materials Project", "space_group": "P4/mbm", "cell": {"a": 7.375, "c": 4.387}, "sites": [["Yb", "4g", 0.176, 0.676, 0], ["Sn", "2b", 0, 0, 0.5], ["Ge", "4h", 0.3804, 0.8804, 0.5]]}}, "values": {"formation_energy_eV_per_atom": -0.704, "energy_above_hull_meV_per_atom": 0, "cohesive_energy_eV_per_atom": 3.72, "band_gap_eV": 0.0, "states_at_fermi_level_per_eV_per_atom": 0.74, "unenhanced_sommerfeld_coefficient_mJ_per_K2_per_mol_of_atoms": 1.75, "density_g_per_cm3": 8.74, "volume_Å3_per_atom": 23.18, "magnetic_order": "none", "formation_energy_with_spin_orbit_eV_per_atom": -0.712, "band_gap_with_spin_orbit_eV": 0.0, "states_at_fermi_level_with_spin_orbit_per_eV_per_atom": null, "dimensions_of_bonding": 3, "is_polar": false, "nearest_neighbours_Å": {"Ge–Ge": 2.5, "Sn–Ge": 2.93, "Yb–Ge": 3.01}, "neighbours": {"Yb": "6 Ge (2 at 3.01 and 4 at 3.09 Å) and 4 Sn at 3.45 Å", "Sn": "4 Ge at 2.93 Å and 8 Yb at 3.45 Å", "Ge": "1 Ge at 2.50 Å, 2 Sn at 2.93 Å and 6 Yb (2 at 3.01 and 4 at 3.09 Å)"}, "shortest_distances_of_other_pairs_Å": {"Yb–Yb": 3.69}, "lowest_mixture_of_other_formulas": [{"formula": "YbGe", "space_group": "Cmcm", "share_of_atoms": 0.467, "formation_energy_eV_per_atom": -0.823, "structure_is_by_analogy": true}, {"formula": "Yb3Ge5", "space_group": "P-62m", "share_of_atoms": 0.267, "formation_energy_eV_per_atom": -0.66, "structure_is_from": "the Materials Project"}, {"formula": "YbSn3", "space_group": "Pm-3m", "share_of_atoms": 0.267, "formation_energy_eV_per_atom": -0.418, "structure_is_from": "the Materials Project"}], "energy_above_that_mixture_meV_per_atom": -32}, "notes_on_the_results": {"notes": ["The values with spin–orbit coupling rest on a further run, with no atom moved. All the others leave it out. The states vary steeply with energy near the Fermi level, so their average can be far from the density at that level itself.", "The relaxed crystal is itself among the listed phases, one from the Materials Project, and the Materials Project or the COD lists a sample in its space group.", "No lower state came from starting with parallel or opposed spins."]}, "run_times": {"relaxation_and_ground_state": ["r²SCAN single point, 10 runs: from 14 s (10 atoms, 128 k-points, light settings) to 3.9 min (10 atoms, 128 k-points, spin-polarised, light settings) on 4 vCPUs (AMD EPYC), summing to 16 min.", "r²SCAN single point (20 atoms, 64 k-points, spin-polarised, light settings): 44 s on 16 vCPUs (AMD EPYC).", "r²SCAN relaxation (10 atoms, 160 k-points, 6 steps): 43 s on 16 vCPUs (AMD EPYC).", "r²SCAN single point with band energies (10 atoms, 192 k-points, bands at 118 k-points): 24 s on 16 vCPUs (AMD EPYC).", "r²SCAN single point with density of states (10 atoms, 108 k-points, 864-point k-mesh for the density of states): 46 s on 4 vCPUs (AMD EPYC).", "r²SCAN+SOC single point with density of states (10 atoms, 108 k-points, 864-point k-mesh for the density of states): 2.7 min on 16 vCPUs (AMD EPYC).", "Together these used 2.3 vCPU-hours."]}}